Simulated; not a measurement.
{"material": "monolayer antimonene on W(110)", "family": "contacts to monolayer semiconductors", "design": {"channel": "antimonene", "contact": "W", "face": null}, "system": "monolayer antimonene on W(110)", "channel": "antimonene", "contact": "W", "contact_structure": "bcc", "contact_face": "(110)", "method": "One unstrained sheet on a slab of the contact, relaxed in r²SCAN+rVV10 by our DFT code, with 0.1 eV of Gaussian smearing, from a structure that the learned potential PET-MAD had chosen and relaxed. The free sheet's HSE06 band edges, with spin–orbit shifts from r²SCAN in VASP, are placed by the electrostatic potential at the sheet's innermost atoms. The values are the cells' weighted mean.", "check_against_measurements": {"summary": "Against published spectra of 18 monolayers on clean conductors (such as those of Bruix et al.), hole barriers were 0.20 eV off (root mean square, and 0.64 at worst), and the change from one channel to another 0.13 eV off, while three monolayer transistors' electron barriers (Xing et al. and Liu et al.) were 0.16 to 0.63 eV under the calculated ones. The change from one contact to another is much less sure: in those spectra it was 0.23 eV off, no better than predicting no change (0.20), and in devices, mostly of thicker flakes that were calculated as one sheet, it was 0.34 eV off against 0.42, a gain that rests on one laboratory's series, with only 5 of 14 large calculated changes measured at half their size or more. One more measured contact gave no result, as its relaxation didn't settle. A later comparison, with one spectrum each of MoSSe, WSSe, PtTe₂, phosphorene, arsenene and PbI₂ (such as that of Sakano et al.), was worse: their hole barriers were 0.38 eV off (0.73 for phosphorene), and a change of channel 0.41 eV, against 0.73 for predicting none. Beyond those, only the dichalcogenides of Mo and W, PtSe₂, InSe and GaSe were compared. The other properties, the metallic compounds and most of the other contacts weren't.", "properties": {"electron barrier": {"bar": "missed, with an error of 0.23 eV in a change of contact in spectra, against 0.20 for predicting no change, though it met the bar in devices and, over all the spectra, for a change of channel", "least_change_taken_as_resolved": "0.45 eV"}, "hole barrier": {"bar": "missed, with an error of 0.23 eV in a change of contact in spectra, against 0.20 for predicting no change, though it met the bar in devices and, over all the spectra, for a change of channel", "least_change_taken_as_resolved": "0.45 eV"}}, "failed": {"a barrier's change between two contacts, against spectra": "an error in a change of 0.23 eV, against a bar of 0.40 and 0.20 for predicting no change, though it beat that against devices"}}, "limits": "This is an ideal, clean and static contact to an undoped sheet, unlike a metal that is evaporated straight onto one. The free sheet's edges are moved rigidly, which leaves out the contact's screening of the gap and the mixing of their states. Barriers read from transistors can be far lower. Only pure Fe, Co and Ni have spin, and no charge density wave is looked for, though a contact's free top layer can relax into one. The sheet can shift one thin slab's work function by up to about 0.3 eV.", "caution": "Some of these results are doubtful; see the notes after them.", "definitions": "The electron barrier is the sheet's conduction edge less the Fermi level, and the hole barrier the Fermi level less its valence edge. The spacing is between the two facing planes of atoms. The work of separation parts the two without letting either relax.", "free_sheet": {"structure": "buckled honeycomb", "lattice_A": [4.071, 4.071], "ionisation_energy_eV": 4.9, "electron_affinity_eV": 3.431}, "values": {"electron_barrier_eV": 0.879, "hole_barrier_eV": 0.59, "work_function_of_slab_underside_eV": 4.961, "vacuum_level_change_on_adding_sheet_eV": -0.559, "rigid_work_of_separation_J_per_m2": 1.861, "spacing_between_outer_planes_A": 2.525}, "cells": [{"contact_thickness": "4 planes", "contact_strains": [0.0277, -0.012], "area_A2": 86.1, "weight": 0.5, "values": {"electron_barrier_eV": 0.883, "hole_barrier_eV": 0.586, "work_function_of_slab_underside_eV": 4.975, "vacuum_level_change_on_adding_sheet_eV": -0.567, "rigid_work_of_separation_J_per_m2": 1.863, "spacing_between_outer_planes_A": 2.525}, "largest_force_eV_per_A": 0.036, "structure_from_learned_potential": {"cell_A": [[-8.141, 0.0, 0.0], [2.035, -10.576, 0.0], [0.0, 0.0, 24.907]], "symbols": ["Sb", "Sb", "Sb", "Sb", "Sb", "Sb", "Sb", "Sb", "Sb", "Sb", "Sb", "Sb", "W", "W", "W", "W", "W", "W", "W", "W", "W", "W", "W", "W", "W", "W", "W", "W", "W", "W", "W", "W", "W", "W", "W", "W", "W", "W", "W", "W", "W", "W", "W", "W", "W", "W", "W", "W", "W", "W", "W", "W", "W", "W", "W", "W", "W", "W", "W", "W"], "positions_A": [[-4.249, -8.52, 16.012], [-2.273, -7.307, 17.793], [-6.281, -5.003, 16.148], [-4.248, -3.741, 17.677], [-0.142, -8.372, 16.215], [1.925, -7.267, 17.907], [-2.145, -4.918, 16.183], [-0.104, -3.759, 17.882], [-4.328, -1.389, 15.852], [-2.333, -0.198, 17.705], [-0.361, -1.465, 16.033], [1.751, -0.332, 17.584], [-5.43, 0.005, 13.554], [-2.716, 0.001, 13.57], [-0.004, 0.018, 13.554], [-6.271, -2.639, 13.549], [-3.558, -2.674, 13.529], [-0.843, -2.649, 13.562], [-4.404, -5.299, 13.564], [-1.7, -5.29, 13.554], [1.021, -5.285, 13.566], [-5.268, -7.939, 13.546], [-2.542, -7.942, 13.567], [0.16, -7.934, 13.563], [-4.325, -9.254, 11.373], [-1.611, -9.254, 11.373], [1.102, -9.254, 11.373], [-7.208, -1.322, 11.373], [-4.495, -1.322, 11.373], [-1.781, -1.322, 11.373], [-5.343, -3.966, 11.373], [-2.629, -3.966, 11.373], [0.085, -3.966, 11.373], [-6.191, -6.61, 11.373], [-3.477, -6.61, 11.373], [-0.763, -6.61, 11.373], [-5.258, -7.932, 9.144], [-2.544, -7.932, 9.144], [0.17, -7.932, 9.144], [0.0, 0.0, 9.144], [-5.428, 0.0, 9.144], [-2.714, 0.0, 9.144], [-6.276, -2.644, 9.144], [-3.562, -2.644, 9.144], [-0.848, -2.644, 9.144], [-7.124, -5.288, 9.144], [-4.41, -5.288, 9.144], [-1.696, -5.288, 9.144], [-6.191, -6.61, 7.0], [-3.477, -6.61, 7.0], [-0.763, -6.61, 7.0], [1.102, -9.254, 7.0], [-4.325, -9.254, 7.0], [-1.611, -9.254, 7.0], [-7.208, -1.322, 7.0], [-4.495, -1.322, 7.0], [-1.781, -1.322, 7.0], [0.085, -3.966, 7.0], [-5.343, -3.966, 7.0], [-2.629, -3.966, 7.0]]}, "structure_after_dft": {"cell_A": [[-8.141, 0.0, 0.0], [2.035, -10.576, 0.0], [0.0, 0.0, 24.907]], "symbols": ["Sb", "Sb", "Sb", "Sb", "Sb", "Sb", "Sb", "Sb", "Sb", "Sb", "Sb", "Sb", "W", "W", "W", "W", "W", "W", "W", "W", "W", "W", "W", "W", "W", "W", "W", "W", "W", "W", "W", "W", "W", "W", "W", "W", "W", "W", "W", "W", "W", "W", "W", "W", "W", "W", "W", "W", "W", "W", "W", "W", "W", "W", "W", "W", "W", "W", "W", "W"], "positions_A": [[-4.258, -8.457, 15.994], [-2.224, -7.381, 17.816], [-6.346, -4.948, 16.15], [-4.262, -3.855, 17.738], [-0.07, -8.36, 16.232], [1.958, -7.143, 17.965], [-2.146, -5.008, 16.222], [-0.135, -3.92, 18.016], [-4.264, -1.458, 15.828], [-2.288, -0.216, 17.675], [-0.352, -1.609, 16.065], [1.77, -0.331, 17.469], [-5.429, 0.011, 13.575], [-2.73, 0.024, 13.583], [-0.006, 0.011, 13.552], [-6.258, -2.648, 13.554], [-3.548, -2.665, 13.513], [-0.844, -2.636, 13.571], [-4.402, -5.3, 13.537], [-1.709, -5.279, 13.559], [1.019, -5.299, 13.567], [-5.279, -7.954, 13.53], [-2.55, -7.937, 13.577], [0.147, -7.938, 13.567], [-4.325, -9.254, 11.372], [-1.611, -9.254, 11.372], [1.102, -9.254, 11.372], [-7.208, -1.322, 11.372], [-4.495, -1.322, 11.372], [-1.781, -1.322, 11.372], [-5.343, -3.966, 11.372], [-2.629, -3.966, 11.372], [0.085, -3.966, 11.372], [-6.191, -6.61, 11.372], [-3.477, -6.61, 11.372], [-0.763, -6.61, 11.372], [-5.258, -7.932, 9.14], [-2.544, -7.932, 9.14], [0.17, -7.932, 9.14], [0.0, 0.0, 9.14], [-5.428, 0.0, 9.14], [-2.714, 0.0, 9.14], [-6.276, -2.644, 9.14], [-3.562, -2.644, 9.14], [-0.848, -2.644, 9.14], [-7.124, -5.288, 9.14], [-4.41, -5.288, 9.14], [-1.696, -5.288, 9.14], [-6.191, -6.61, 6.988], [-3.477, -6.61, 6.988], [-0.763, -6.61, 6.988], [1.102, -9.254, 6.988], [-4.325, -9.254, 6.988], [-1.611, -9.254, 6.988], [-7.208, -1.322, 6.988], [-4.495, -1.322, 6.988], [-1.781, -1.322, 6.988], [0.085, -3.966, 6.988], [-5.343, -3.966, 6.988], [-2.629, -3.966, 6.988]]}}, {"contact_thickness": "5 planes", "contact_strains": [0.0277, -0.012], "area_A2": 86.1, "weight": 0.5, "values": {"electron_barrier_eV": 0.875, "hole_barrier_eV": 0.594, "work_function_of_slab_underside_eV": 4.947, "vacuum_level_change_on_adding_sheet_eV": -0.552, "rigid_work_of_separation_J_per_m2": 1.86, "spacing_between_outer_planes_A": 2.525}, "largest_force_eV_per_A": 0.008, "structure_from_learned_potential": {"cell_A": [[-8.141, 0.0, 0.0], [2.035, -10.576, 0.0], [0.0, 0.0, 27.142]], "symbols": ["Sb", "Sb", "Sb", "Sb", "Sb", "Sb", "Sb", "Sb", "Sb", "Sb", "Sb", "Sb", "W", "W", "W", "W", "W", "W", "W", "W", "W", "W", "W", "W", "W", "W", "W", "W", "W", "W", "W", "W", "W", "W", "W", "W", "W", "W", "W", "W", "W", "W", "W", "W", "W", "W", "W", "W", "W", "W", "W", "W", "W", "W", "W", "W", "W", "W", "W", "W", "W", "W", "W", "W", "W", "W", "W", "W", "W", "W", "W", "W"], "positions_A": [[-11.13, -7.555, 18.419], [-9.086, -6.395, 20.114], [-13.309, -4.028, 18.09], [-11.318, -2.83, 19.947], [-7.123, -7.646, 18.382], [-5.093, -6.378, 19.913], [-9.351, -4.102, 18.269], [-7.233, -2.972, 19.817], [-11.169, -0.43, 18.454], [-9.097, 0.664, 20.142], [-7.128, -0.586, 18.244], [-5.16, 0.634, 20.032], [-5.425, -0.01, 15.801], [-2.724, -0.001, 15.798], [-0.011, -0.006, 15.781], [-6.279, -2.638, 15.789], [-3.564, -2.642, 15.804], [-0.853, -2.625, 15.789], [-4.405, -5.317, 15.764], [-1.691, -5.292, 15.798], [1.021, -5.282, 15.784], [-5.252, -7.942, 15.799], [-2.548, -7.934, 15.789], [0.173, -7.928, 15.801], [-4.325, -9.254, 13.609], [-1.611, -9.254, 13.609], [1.102, -9.254, 13.609], [-7.208, -1.322, 13.609], [-4.495, -1.322, 13.609], [-1.781, -1.322, 13.609], [-5.343, -3.966, 13.609], [-2.629, -3.966, 13.609], [0.085, -3.966, 13.609], [-6.191, -6.61, 13.609], [-3.477, -6.61, 13.609], [-0.763, -6.61, 13.609], [-5.258, -7.932, 11.374], [-2.544, -7.932, 11.374], [0.17, -7.932, 11.374], [0.0, 0.0, 11.374], [-5.428, 0.0, 11.374], [-2.714, 0.0, 11.374], [-6.276, -2.644, 11.374], [-3.562, -2.644, 11.374], [-0.848, -2.644, 11.374], [-7.124, -5.288, 11.374], [-4.41, -5.288, 11.374], [-1.696, -5.288, 11.374], [-6.191, -6.61, 9.143], [-3.477, -6.61, 9.143], [-0.763, -6.61, 9.143], [1.102, -9.254, 9.143], [-4.325, -9.254, 9.143], [-1.611, -9.254, 9.143], [-7.208, -1.322, 9.143], [-4.495, -1.322, 9.143], [-1.781, -1.322, 9.143], [0.085, -3.966, 9.143], [-5.343, -3.966, 9.143], [-2.629, -3.966, 9.143], [1.018, -5.288, 7.0], [-4.41, -5.288, 7.0], [-1.696, -5.288, 7.0], [0.17, -7.932, 7.0], [-5.258, -7.932, 7.0], [-2.544, -7.932, 7.0], [0.0, 0.0, 7.0], [-5.428, 0.0, 7.0], [-2.714, 0.0, 7.0], [-0.848, -2.644, 7.0], [-6.276, -2.644, 7.0], [-3.562, -2.644, 7.0]]}, "structure_after_dft": {"cell_A": [[-8.141, 0.0, 0.0], [2.035, -10.576, 0.0], [0.0, 0.0, 27.142]], "symbols": ["Sb", "Sb", "Sb", "Sb", "Sb", "Sb", "Sb", "Sb", "Sb", "Sb", "Sb", "Sb", "W", "W", "W", "W", "W", "W", "W", "W", "W", "W", "W", "W", "W", "W", "W", "W", "W", "W", "W", "W", "W", "W", "W", "W", "W", "W", "W", "W", "W", "W", "W", "W", "W", "W", "W", "W", "W", "W", "W", "W", "W", "W", "W", "W", "W", "W", "W", "W", "W", "W", "W", "W", "W", "W", "W", "W", "W", "W", "W", "W"], "positions_A": [[-11.121, -7.656, 18.451], [-9.123, -6.557, 20.243], [-13.234, -4.122, 18.048], [-11.275, -2.875, 19.883], [-7.188, -7.601, 18.381], [-5.095, -6.518, 19.972], [-9.33, -4.269, 18.282], [-7.201, -2.984, 19.67], [-11.09, -0.434, 18.452], [-9.048, 0.758, 20.171], [-7.113, -0.526, 18.214], [-5.092, 0.553, 20.052], [-5.435, 0.003, 15.803], [-2.734, -0.003, 15.789], [-0.022, -0.02, 15.757], [-6.273, -2.627, 15.804], [-3.572, -2.613, 15.8], [-0.852, -2.626, 15.769], [-4.4, -5.315, 15.731], [-1.691, -5.282, 15.794], [1.032, -5.296, 15.774], [-5.25, -7.943, 15.765], [-2.559, -7.922, 15.78], [0.17, -7.948, 15.795], [-4.325, -9.254, 13.602], [-1.611, -9.254, 13.602], [1.102, -9.254, 13.602], [-7.208, -1.322, 13.602], [-4.495, -1.322, 13.602], [-1.781, -1.322, 13.602], [-5.343, -3.966, 13.602], [-2.629, -3.966, 13.602], [0.085, -3.966, 13.602], [-6.191, -6.61, 13.602], [-3.477, -6.61, 13.602], [-0.763, -6.61, 13.602], [-5.258, -7.932, 11.38], [-2.544, -7.932, 11.38], [0.17, -7.932, 11.38], [0.0, 0.0, 11.38], [-5.428, 0.0, 11.38], [-2.714, 0.0, 11.38], [-6.276, -2.644, 11.38], [-3.562, -2.644, 11.38], [-0.848, -2.644, 11.38], [-7.124, -5.288, 11.38], [-4.41, -5.288, 11.38], [-1.696, -5.288, 11.38], [-6.191, -6.61, 9.148], [-3.477, -6.61, 9.148], [-0.763, -6.61, 9.148], [1.102, -9.254, 9.148], [-4.325, -9.254, 9.148], [-1.611, -9.254, 9.148], [-7.208, -1.322, 9.148], [-4.495, -1.322, 9.148], [-1.781, -1.322, 9.148], [0.085, -3.966, 9.148], [-5.343, -3.966, 9.148], [-2.629, -3.966, 9.148], [1.018, -5.288, 7.003], [-4.41, -5.288, 7.003], [-1.696, -5.288, 7.003], [0.17, -7.932, 7.003], [-5.258, -7.932, 7.003], [-2.544, -7.932, 7.003], [0.0, 0.0, 7.003], [-5.428, 0.0, 7.003], [-2.714, 0.0, 7.003], [-0.848, -2.644, 7.003], [-6.276, -2.644, 7.003], [-3.562, -2.644, 7.003]]}}], "notes_on_the_results": {"notes": ["the sheet is chemically bound, by over 1 J/m², so mixed states may lie in its gap, and the barriers only say where the free sheet's edges would lie"]}, "run_times": ["starting structure from the learned potential PET-MAD, 2 runs (60 to 72 atoms): 48 to 72 s each on 16 vCPUs (AMD EPYC).", "r²SCAN+rVV10 relaxation in our DFT code, 2 runs (60 to 72 atoms): 264 to 491 s each on 16 vCPUs (AMD EPYC).", "r²SCAN+rVV10 single point in our DFT code (60 atoms): 384 s on 16 vCPUs (Intel Xeon).", "r²SCAN+rVV10 single points on the whole and its two parts in our DFT code, 2 runs (60 to 72 atoms): 157 to 204 s each on 16 vCPUs (AMD EPYC, Intel Xeon).", "r²SCAN+rVV10 single point in our DFT code (72 atoms): 107 s on 60 vCPUs (AMD EPYC)."]}